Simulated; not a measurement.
{"formula": "BiSnF5", "space_group": "Cm", "property": "orbital make-up of the electronic states", "method": {"name": "r²SCAN, with Löwdin's projections of the states", "program": "our DFT code", "known_error": "In our tests on 61 crystals, our DFT code and VASP agreed within 0.05 eV on a centre and 1 point on a share nine times in ten, but another choice of orbitals often changes a share by 10 to 60% of itself, and typically moves a centre by 0.1 eV, or by 0.3 for an early metal's d and 0.7 for a metal's p."}, "notes": ["Our DFT code projects the states on free atoms' orbitals, made orthogonal by Löwdin's method, and our own script averages over energy, so counts and shares are approximate.", "A shell's centre is the mean energy of the middle 80% of its filled states, over all its element's atoms, and its marks are the means around their 10% and 90% points. Its count includes its share of the bonds, so a formally empty shell has one too.", "What a shell has below the lowest energy that is counted, as in the 2s bands of N, O and F, is left out, so its count can be short.", "Energies are from the valence-band top, and states are counted down to −12 eV, or −17 for Bi 6s and Sn 5s. A shell may have gaps between its marks, so its centre is a mean and needn't be a level. Weight in a distant band can pull a mark far out, and the centre too.", "The shares of the highest filled and the lowest empty state are means over any states that are degenerate with them. Those within 0.3 eV can differ, since a flatter band nearby can outweigh that state.", "The rest of the states lies in shells that aren't named, such as most elements' outer s, or in no orbital, as between the atoms.", "These states are calculated without spin–orbit coupling, which would split Bi 6p and Sn 5p.", "The remaining notes are on the crystal's structure and ground state.", "Without spin–orbit coupling, the gap in r²SCAN of a compound of Pb, Bi or Po can be far wider than the real one, as it is in PbTe and Bi₂Te₃.", "With spin–orbit coupling a gap in r²SCAN is usually too narrow, so it needn't be nearer the real one than the gap without."], "values": {"filled_shells": {"Bi 6s": {"electrons_per_atom": 1.9, "centre_eV": -8.59, "lower_mark_eV": -10.4, "upper_mark_eV": -2.1}, "Bi 6p": {"electrons_per_atom": 1.0, "centre_eV": -5.08, "lower_mark_eV": -5.9, "upper_mark_eV": -3.0}, "Sn 5s": {"electrons_per_atom": 1.8, "centre_eV": -3.04, "lower_mark_eV": -7.1, "upper_mark_eV": -0.1}, "Sn 5p": {"electrons_per_atom": 0.8, "centre_eV": -3.69, "lower_mark_eV": -5.4, "upper_mark_eV": -0.3}, "F 2p": {"electrons_per_atom": 5.6, "centre_eV": -3.9, "lower_mark_eV": -5.8, "upper_mark_eV": -2.5}}, "shares_within_0.3_eV_of_the_valence_band_top_percent": {"Sn 5s": 51, "F 2p": 37, "Sn 5p": 10, "Bi 6p": 1, "the rest": 1}, "shares_within_0.3_eV_of_the_conduction_band_bottom_percent": {"Bi 6p": 63, "Sn 5p": 13, "F 2p": 12, "Bi 6s": 1, "the rest": 11}, "shares_of_the_highest_filled_state_percent": {"Sn 5s": 51, "F 2p": 39, "Sn 5p": 9, "the rest": 1}, "shares_of_the_lowest_empty_state_percent": {"Bi 6p": 63, "Sn 5p": 13, "F 2p": 12, "Bi 6s": 1, "the rest": 11}}, "structure": {"cell": {"a": 7.909, "b": 3.826, "c": 7.828, "beta": 113.34}, "sites": [["Bi", "2a", 0, 0, 0], ["Sn", "2a", 0.3661, 0, 0.4793], ["F", "2a", 0.0601, 0, 0.3062], ["F", "2a", 0.2724, 0, 0.9838], ["F", "2a", 0.4879, 0, 0.7815], ["F", "2a", 0.6512, 0, 0.1352], ["F", "2a", 0.7818, 0, 0.5717]], "relaxed_in": "r²SCAN", "starting_structure": "a calculated one from the Alexandria database"}, "ground_state": {"method": "r²SCAN", "program": "our DFT code", "energy_above_hull_meV_per_atom": 67, "magnetic_order": "none"}, "run_times": {"this_property": ["Our DFT code, r²SCAN single point with density of states (7 atoms, 8×8×8 k-mesh, 17×17×17 k-mesh for the density of states): 55 s on 16 vCPUs (AMD EPYC)."]}}